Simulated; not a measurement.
{"formula": "TlBS3", "space_group": "Cc", "property": "band gap", "method": {"name": "HSE06, without phonons or spin–orbit coupling, but for the values that name the coupling", "program": "dft", "known_error": "In our tests on 150 semiconductors to which it gave 1 to 4 eV, HSE06 missed the measured gap by 0.3 eV on average, and was up to about 1 eV too narrow in ionic ones."}, "notes": ["HSE06's band edges were sought on its k-mesh, at points where the ground state's bands lie at or near their edges, and where its own levels pointed to a narrower gap. So a place that symmetry doesn't fix is usually taken from those bands, and is only rough.", "The change that spin–orbit coupling makes to the gap is from HSE06 made self-consistent with it.", "In our tests on 16 gaps under 4 eV, HSE06 with the coupling was 0.2 eV narrower than measured on average, and it can be 1 eV narrower in an ionic crystal.", "Coordinates of k are in the reciprocal axes of the conventional cell."], "values": {"band_gap_eV": 2.55, "gap_type": "indirect", "valence_top_at": "Γ", "conduction_bottom_at": "near k = (0.08, 1, 0.29)", "least_direct_gap_eV": 3.0, "least_direct_gap_at": "near k = (0.06, 0.94, 0.29)", "band_gap_with_spin_orbit_eV": 2.42, "least_direct_gap_with_spin_orbit_eV": 2.85}, "structure": {"cell": {"a": 7.08, "b": 11.839, "c": 5.819, "beta": 115.08}, "sites": [["Tl", "4a", 0, 0.1633, 0], ["B", "4a", 0.0353, 0.4794, 0.5967], ["S", "4a", 0.1989, 0.4478, 0.9462], ["S", "4a", 0.2916, 0.069, 0.5608], ["S", "4a", 0.423, 0.1554, 0.9038]], "relaxed_in": "r²SCAN", "starting_structure": "a calculated one from the Alexandria database"}, "ground_state": {"method": "r²SCAN", "program": "dft", "energy_above_hull_meV_per_atom": 7, "band_gap_eV": 1.9, "band_gap_with_spin_orbit_eV": 1.79, "magnetic_order": "none"}, "run_times": {"this_property": ["HSE06 single point with band energies, 2 runs (10 atoms): 8 s (3×3×3 k-mesh, bands at 3 k-points) and 12 s (48 k-points, bands at 5 k-points) on 16 vCPUs (Intel Xeon).", "HSE06+SOC single point with band energies (10 atoms, 3×3×3 k-mesh, bands at 3 k-points): 69 s on 16 vCPUs (Intel Xeon).", "Together these used 24 vCPU-minutes."]}}